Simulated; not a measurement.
{"formula": "FeNi2Ir3", "space_group": "C2/m", "property": "Bader charges", "method": {"name": "r²SCAN, with Bader's analysis of the density", "program": "our DFT code", "known_error": "In our tests on over 100 crystals, our DFT code's and VASP's mean charges of an element differed by 0.01 e in the median, and by about 0.3 e at most, in perchlorates, where our DFT code's match a calculation with all the electrons."}, "notes": ["A Bader charge is not an oxidation state: in a salt it's usually smaller, and in an alloy it also counts how the atoms share the space.", "Our own script averages the atoms' charges, and gives any maximum of the density on a bond between two like atoms of a non-metal or metalloid to those atoms.", "Electrons between the atoms, as in an electride, count as an atom's unless the density has a maximum there.", "The values leave out spin–orbit coupling.", "The remaining notes are on the crystal's structure and ground state.", "r²SCAN puts the magnetic metals Cr, Fe and Co too low in energy beside many of their compounds, so one that has been made can seem unstable, most of all where that element is among its competing phases.", "r²SCAN can give a metal moments that are too large, or that the real one lacks, and can choose the wrong order."], "structure": {"cell": {"a": 11.356, "b": 2.67, "c": 5.188, "beta": 100.8}, "sites": [["Fe", "2a", 0, 0, 0], ["Ni", "4i", 0.3348, 0, 0.6662], ["Ir", "2c", 0, 0, 0.5], ["Ir", "4i", 0.3319, 0, 0.1664]], "relaxed_in": "r²SCAN", "starting_structure": "a calculated one from the Alexandria database"}, "values": {"mean_charges_e": {"Fe": 0.73, "Ni": 0.22, "Ir": -0.39}, "mean_basin_volumes_Å3": {"Fe": 9.8, "Ni": 10.4, "Ir": 15.5}}, "ground_state": {"method": "r²SCAN", "program": "our DFT code", "energy_above_hull_meV_per_atom": 39, "magnetic_order": "antiferromagnetic"}, "run_times": {"this_property": ["Our DFT code, r²SCAN single point with Bader charges (12 atoms, 540 k-points, spin-polarised): 46 s on 16 vCPUs (AMD EPYC)."]}}